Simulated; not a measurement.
{"formula": "BaNbF6", "space_group": "C2/m", "property": "orbital make-up of the electronic states", "method": {"name": "r²SCAN, with Löwdin's projections of the states", "program": "our DFT code", "known_error": "In our tests on 61 crystals, our DFT code and VASP agreed within 0.05 eV on a centre and 1 point on a share nine times in ten, but another choice of orbitals often changes a share by 10 to 60% of itself, and typically moves a centre by 0.1 eV, or by 0.3 for an early metal's d and 0.7 for a metal's p."}, "notes": ["Our DFT code projects the states on free atoms' orbitals, made orthogonal by Löwdin's method, and our own script averages over energy, so counts and shares are approximate.", "A shell's centre is the mean energy of the middle 80% of its filled states, over all its element's atoms, and its marks are the means around their 10% and 90% points. Its count includes its share of the bonds, so a formally empty shell has one too.", "What a shell has below the lowest energy that is counted, as in the 2s bands of N, O and F, is left out, so its count can be short.", "Energies are from the valence-band top, and states are counted down to −12 eV, or −17 for Ba 5p. A shell may have gaps between its marks, so its centre is a mean and needn't be a level. Weight in a distant band can pull a mark far out, and the centre too.", "The shares of the highest filled and the lowest empty state are means over any states that are degenerate with them. Those within 0.3 eV can differ, since a flatter band nearby can outweigh that state.", "The rest of the states lies in shells that aren't named, such as most elements' outer s, or in no orbital, as between the atoms. Most metals' empty p shells aren't projected on, so their neighbours' counts and shares take in part of that weight.", "The empty d shell of Ba is projected on for the shares, and not for the counts.", "The d shell of Ba is wide enough to take in part of the neighbours' states, so its weight in the filled states can be too high.", "These states are calculated without spin–orbit coupling, which would split Ba 5p.", "The remaining notes are on the crystal's structure and ground state.", "r²SCAN can choose the wrong magnetic order, or give one to a crystal that really has none."], "caution": "The crystal's structure or ground state is in some doubt; see the notes after the results.", "values": {"filled_shells": {"Ba 5p": {"electrons_per_atom": 6.0, "centre_eV": -13.44, "lower_mark_eV": -13.6, "upper_mark_eV": -12.5}, "Nb 4d": {"electrons_per_atom": 2.5, "centre_eV": -5.71, "lower_mark_eV": -8.3, "upper_mark_eV": 0.0}, "F 2p": {"electrons_per_atom": 5.6, "centre_eV": -6.52, "lower_mark_eV": -8.0, "upper_mark_eV": -5.5}}, "shares_within_0.3_eV_of_the_valence_band_top_percent": {"Nb 4d": 75, "F 2p": 19, "Ba 5d": 1, "the rest": 4}, "shares_within_0.3_eV_of_the_conduction_band_bottom_percent": {"Nb 4d": 77, "F 2p": 18, "Ba 5d": 1, "the rest": 3}, "shares_of_the_highest_filled_state_percent": {"Nb 4d": 76, "F 2p": 20, "the rest": 4}, "shares_of_the_lowest_empty_state_percent": {"Nb 4d": 79, "F 2p": 14, "Ba 5d": 5, "the rest": 2}, "other_spins_edge_below_the_valence_band_top_eV": 5.01, "other_spins_edge_above_the_conduction_band_bottom_eV": 0.44, "top_and_bottom_have_opposite_spins": false}, "structure": {"cell": {"a": 6.718, "b": 7.646, "c": 4.822, "beta": 100.92}, "sites": [["Ba", "2a", 0, 0, 0], ["Nb", "2d", 0, 0.5, 0.5], ["F", "4i", 0.2131, 0, 0.5624], ["F", "8j", 0.1041, 0.317, 0.7775]], "relaxed_in": "r²SCAN", "starting_structure": "a calculated one from the Open Quantum Materials Database"}, "ground_state": {"method": "r²SCAN", "program": "our DFT code", "energy_above_hull_meV_per_atom": 39, "magnetic_order": "ferromagnetic", "kind_of_order_is_decided_in_this_method": false}, "notes_on_the_results": {"notes": ["The highest energy at which Ba 5p holds most of the states is −13.30 eV, and the next band begins 4.70 eV above that.", "The remaining notes are on the crystal's structure and ground state.", "The magnetic order is undecided, since the lowest states are too close to rank with confidence.", "The gap depends on the order: in r²SCAN and on the same k-points, another state, with opposed spins and no net moment, has a gap that is 0.09 eV wider.", "Without a U, the gap in r²SCAN of a compound with moments on an open d shell can be several times too narrow."]}, "run_times": {"this_property": ["Our DFT code, r²SCAN single point with density of states, 2 runs (8 atoms, 6×6×6 k-mesh, 1,452-point k-mesh for the density of states, spin-polarised): 23 to 28 s each on 16 vCPUs (AMD EPYC).", "Of these, the runs added for the analysis of the shells (methods run: r²SCAN) used 7.5 vCPU-minutes.", "Of these, the runs added for the analysis of the band edges (methods run: r²SCAN) used 6.1 vCPU-minutes.", "A calculation may also rest on runs that weren't added for it."]}}